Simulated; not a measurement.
{"formula": "PrSn2", "space_group": "Cmmm", "property": "surface energy and work function", "of": {"face": "(0 0 1)", "terminations": ["3 Sn, with Pr2Sn at 2.29 Å beneath it as cut", "Pr2Sn, with 3 Sn at 2.29 Å beneath it as cut"]}, "method": {"name": "r²SCAN on a slab", "program": "our DFT code", "known_error": "In our r²SCAN tests, work functions were 0.2 eV too low on average and up to 0.7 (37 faces of 16 crystals), and five elements' mean surface energies within 21% of measurement; compounds' are untested."}, "notes": ["The surface stress is rough: in our test on one face of a metal, it went from 0.8 to 1.9 N/m with the mesh and the thickness.", "The cut breaks 21.3 Pr–Sn (3.30 to 3.61 Å) and 5.3 Sn–Sn (3.20 Å) bonds per nm², for the two new faces together.", "The slab's two sides differ, so its energy and stress are their means, and any pair of numbers is in the order of the terminations.", "The slab is bare and stoichiometric. A learned potential (PET-OMat) chose its cut and starting positions, from which r²SCAN relaxed it, with its middle held. A reconstruction may have been missed, and no other thickness was tried.", "The values leave out spin–orbit coupling.", "The remaining notes are on the crystal's structure and ground state.", "Pr is calculated as trivalent, with its 4f electrons held in the core, so their moment and levels are left out. Its PAW file is pslibrary's, regenerated with an added f projector that was set by agreement with VASP.", "The ground state's values with spin–orbit coupling are our DFT code's without it, plus the changes that VASP finds in r²SCAN, since our DFT code can't add it with our PAW files that hold 4f electrons in the core."], "structure": {"cell": {"a": 4.484, "b": 16.769, "c": 4.571}, "sites": [["Pr", "4i", 0, 0.3574, 0], ["Sn", "2a", 0, 0, 0], ["Sn", "2c", 0.5, 0, 0.5], ["Sn", "4j", 0, 0.1912, 0.5]], "relaxed_in": "r²SCAN", "starting_structure": "a calculated one from the Materials Project", "slab": {"atoms": 18, "thickness_A": 13.7, "surface_cell": {"a": 4.48, "b": 8.68, "gamma": 105.0}}}, "values": {"mean_surface_energy_J_per_m2": 1.06, "work_function_eV": [4.72, 3.13], "mean_tensile_surface_stress_averaged_over_directions_N_per_m": 0.8, "outer_atoms_move_out_from_slab_middle_A": [{"Sn": {"least": 0.04, "greatest": 0.42}}, {"Pr": -0.13, "Sn": 0.04}]}, "ground_state": {"method": "r²SCAN", "program": "our DFT code", "energy_above_hull_meV_per_atom": 0, "magnetic_order_without_4f_moments": "none"}, "notes_on_the_results": {"notes": ["Another cut of this face gives 0.99 J/m².", "Another cut of this face gives 1.03 J/m²."]}, "run_times": {"this_property": ["The learned potential PET-OMat, first guess at the structure, which DFT may not use (6 atoms): 7 s on 4 vCPUs (Intel Xeon).", "The learned potential PET-OMat, screening and relaxations of candidate slabs, 3 runs (at most 112 atoms): from 46 s (1 face) to 4.0 min (14 faces) on 16 vCPUs, summing to 6.7 min.", "Our DFT code, r²SCAN relaxation in a fixed cell, 6 runs (cell with vacuum): from 9 s (12 atoms, 72 k-points, 5 steps) to 3.4 min (48 atoms, 24 k-points, 10 steps) on 16 vCPUs, summing to 8.2 min.", "Our DFT code, r²SCAN single point, 11 runs: from 22 s (6 atoms, 1,260 k-points) to 3.9 min (48 atoms, 48 k-points, cell with vacuum) on 16 vCPUs (Intel Xeon), summing to 12 min.", "Together these used 7.2 vCPU-hours.", "These runs were for 6 cuts of its faces together."]}}